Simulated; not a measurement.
{"formula": "CrPSeS3", "space_group": "C2/m", "property": "band gap and magnetic moments under pressure", "method": {"name": "r²SCAN+rVV10, from cells of slightly less and more volume with the shape and atoms relaxed, at 0 K", "program": "dft", "known_error": "In our tests of r²SCAN on nine mostly stiff crystals without moments, the gap's dE/d ln V was on average 1.0 eV from the measured one and its dE/dP 7 meV per GPa, though a soft crystal's error per GPa can be many times that, and those tests say nothing of a magnet's slopes."}, "notes": ["Its molecules, chains or layers are only weakly bound to one another, so the modulus, and any slope per GPa, is rough.", "The remaining notes are on the crystal's structure and ground state.", "Without a U, the gap in r²SCAN+rVV10 of a compound with moments on an open d shell can be several times too narrow.", "r²SCAN+rVV10 can choose the wrong magnetic order, or give one to a crystal that really has none."], "caution": "Some of these results are doubtful; see the notes after them.", "structure": {"cell": {"a": 11.202, "b": 7.388, "c": 6.185, "beta": 90.9}, "sites": [["Cr", "4g", 0, 0.24, 0], ["P", "4i", 0.1979, 0, 0.837], ["Se", "4i", 0.3978, 0, 0.7947], ["S", "4i", 0.1262, 0, 0.1467], ["S", "8j", 0.1347, 0.2312, 0.7042]], "relaxed_in": "r²SCAN+rVV10", "starting_structure": "a calculated one from the Open Quantum Materials Database"}, "values": {"gap_slope_with_pressure_meV_per_GPa": -16.2, "gap_slope_with_log_volume_eV": 0.4, "least_direct_gap_slope_with_log_volume_eV": 0.35, "log_moment_slope_with_log_volume": 0.13, "hydrostatic_bulk_modulus_GPa": 24.4}, "ground_state": {"method": "r²SCAN+rVV10", "program": "dft", "energy_above_hull_meV_per_atom": 0, "band_gap_eV": 1.5, "magnetic_order": "antiferromagnetic"}, "notes_on_the_results": {"notes": ["With 2% less and more volume (steps of 0.02 in ln V), and the shape and atoms relaxed, in the same magnetic order, the pressure changes by +0.54 and −0.44 GPa, which is a bulk modulus of 24.4 GPa. Each 1% of volume changes a by 0.09%, b by 0.14% and c by 0.77%, and the angles too.", "The r²SCAN+rVV10 gap changes by −9 meV when squeezed and by +6 meV when stretched, so dE/d ln V is 0.40 eV and dE/dP is −16.2 meV per GPa.", "The least direct gap changes by −8 meV when squeezed and by +6 meV when stretched, so its dE/d ln V is 0.35 eV and its dE/dP is −14.4 meV per GPa.", "The integral of the spin density's size, which is 0.59 μB per atom, changes by −0.27% when squeezed and by +0.25% when stretched, so d ln m/d ln V is 0.13.", "A slope of under 1 eV in the volume is within the method's error, so even its sign is unsure."]}, "run_times": {"this_property": ["r²SCAN+rVV10 relaxation in a fixed cell, 7 runs (24 atoms, 72 k-points, spin-polarised): from 20 s (1 step) to 93 s (6 steps) on 16 vCPUs (AMD EPYC), summing to 5.7 min.", "r²SCAN+rVV10 single point with band energies, 3 runs (24 atoms, 72 k-points, spin-polarised): from 33 s (bands at 42 k-points) to 35 s (bands at 41 k-points) on 16 vCPUs (AMD EPYC), summing to 1.7 min.", "Together these used 2.0 vCPU-hours."]}}